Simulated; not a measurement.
{"formula": "CdCr2O4", "space_group": "Fd-3m", "property": "the electronic and static permittivities, Born charges and optical vibrations at Γ", "method": {"name": "the dielectric response, starting from the crystal as relaxed in PBE+D3", "program": "our DFT code", "run_in": "PBE+D3", "as_run": ["Our DFT code calculated the response to a field and the vibrations at Γ by perturbation theory in PBE+D3, for the relaxed crystal, in its magnetic order and averaged over that order's domains."], "by_quantity": ["birefringence: PBE+D3, of the electrons alone, at long wavelengths; in size", "refractive index: PBE+D3, of the electrons alone, at long wavelengths"], "in_general": "Perturbation theory gives the electronic permittivity and, except in most magnets, the Born charges. Where it can't take the ground state's functional, another stands in. Harmonic vibrations give the ions' part. Against measurements, r²SCAN's electronic permittivity was typically 5% off (HSE06's 2%), at worst 31% high or 66% low, and the top frequency 3%. Across 120 crystals, r²SCAN's static permittivity was typically 4% off below 20, and 21% above. Our DFT code gives the electrons' response and force constants. A repeat uses VASP. Our own scripts take slopes where runs give only forces or Berry phases, impose symmetry and sum rules, find the modes, and apply Gonze and Lee's formulas.", "caveats": ["In our tests r²SCAN's ε∞ was 7% above measurement in GaAs, but 29% in Cu₂O, whose band edge has d states."]}, "notes": ["Our DFT code calculated the response to a field and the vibrations at Γ by perturbation theory in PBE+D3, for the relaxed crystal, in its magnetic order and averaged over that order's domains."], "caution": "Some of these results are doubtful; see the notes after them.", "structure": {"origin_choice": 2, "cell": {"a": 8.62}, "sites": [["Cd", "8a", 0.125, 0.125, 0.125], ["Cr", "16d", 0.5, 0.5, 0.5], ["O", "32e", 0.2686, 0.2686, 0.2686]], "relaxed_in": "PBE+D3", "starting_structure": "a measured one from the Crystallography Open Database"}, "values": {"electronic_permittivity": 6.15, "static_permittivity": 11.8, "refractive_index": 2.479, "birefringence": 0, "lowest_optical_vibration_at_Γ_in_cm⁻¹": 128, "highest_vibration_at_Γ_without_the_longitudinal_shift_in_cm⁻¹": 659, "highest_vibration_at_Γ_with_the_longitudinal_shift_in_cm⁻¹": 659}, "notes_on_the_results": {"notes": ["Electronic permittivity ε∞, with the ions held: 6.15. Well below the gap and above the vibrations, the mean gives a refractive index of 2.479. In PBE+D3, whose gaps are usually too narrow, the least direct gap is only 1.48 eV, so the index and the figures that follow from it may be too large. In our tests r²SCAN's ε∞ was 7% above measurement in GaAs, but 29% in Cu₂O, whose band edge has d states.", "Born charges in e, as means over directions: Cd +2.39, Cr +3.04 (principal values +2.22, +2.22 and +4.66), O −2.12.", "Static permittivity, with the ions free and the cell held: 11.8. Of the 5.70 that the ions add to the mean, 3.89 comes from the vibration at 440 cm⁻¹ (kinetic energy 66% O and 34% Cr), 0.89 from that at 137 cm⁻¹ (49% Cd, 33% Cr and 18% O) and 0.47 from that at 333 cm⁻¹ (81% Cr). The polar vibrations' mean frequency, weighted by what each adds and taken over inverse squares, is 278 cm⁻¹.", "Optical vibrations at Γ, without the longitudinal shift, in cm⁻¹: 128 (×3), 137* (×3), 189 (×3), 273 (×2), 333* (×3), 386 (×3), 399 (×3), 416, 421 (×2), 431 (×2), 440* (×3), 469 (×3), 567 (×3), 575* (×3), 633, 659. Those marked * are infrared-active. The lowest one's kinetic energy is 96% Cd, and the highest one's 100% O. With the field that a long polar wave brings, the polar vibrations reach 630 cm⁻¹ at most, so the highest frequency is still the 659 of one that isn't polar."], "on_the_method": {"caveats": ["In PBE+D3, whose gaps are usually too narrow, the least direct gap is only 1.48 eV, so the index and the figures that follow from it may be too large."]}}, "run_times": {"this_calculation": ["Our DFT code, PBE+D3 DFPT Γ-point phonons, permittivity and Born charges with their ground state (28 atoms, 72 k-points, 96-point k-mesh for the field's response in a reduced basis, spin-polarised): 20 min on 16 vCPUs (AMD EPYC)."]}}